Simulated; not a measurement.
{"formula": "Rb2Cr2GeSe6", "space_group": "C2/m", "property": "refractive index and optical absorption", "method": {"name": "r²SCAN+rVV10 by independent particles, moved to HSE06's gap, without excitons, local fields, phonons or spin–orbit coupling", "program": "dft", "known_error": "We have no test on magnets, and in our tests on 54 other crystals with direct gaps over 1.2 eV, it missed the refractive index measured below the gap by 3% on average."}, "notes": ["In a magnet one shift for all transitions is crude, and those within an ion's own shell, which colour many such crystals, are missing. Its magnetic order, with its orbitals, has less symmetry than the given structure, and so adds to any difference between polarisations. Domains, or warmth, would average that part out.", "HSE06 can open a false gap in a magnetic chalcogenide, pnictide or intermetallic compound of V, Cr, Fe, Co or Ni that is really a metal, or make a real gap far too wide: in one of our tests three times the measured one.", "The onsets share the error of HSE06's gap. In our tests on 44 magnetic insulators of 3d metals, HSE06 missed the measured gap, mostly an edge of absorption, by 0.7 eV on average, and was usually too wide.", "The remaining notes are on the crystal's structure and ground state.", "Without a U, the gap in r²SCAN+rVV10 of a compound with moments on an open d shell can be several times too narrow.", "r²SCAN+rVV10 can choose the wrong magnetic order, or give one to a crystal that really has none."], "caution": "Some of these results are doubtful; see the notes after them.", "values": {"refractive_index_at_long_wavelengths": 2.77, "electronic_permittivity": 7.69, "refractive_index_at_589_nm": 2.81, "refractive_index_at_589_nm_by_polarisation": {"at 38° from a": 2.8, "at 35° from c": 2.79, "at 43° from b": 2.87}, "birefringence_at_long_wavelengths": 0.441, "birefringence_at_589_nm": 0.084, "abbe_number": null, "onset_of_direct_absorption_at_1_per_μm_eV": 1.61, "onset_above_band_gap_eV": 0.29, "onset_of_direct_absorption_at_10_per_μm_eV": 1.8, "direct_absorption_at_589_nm_per_μm": 8.1, "efficiency_of_an_ideal_solar_cell_0.5_μm_thick_by_direct_absorption_percent": 23.7}, "structure": {"cell": {"a": 6.408, "b": 11.185, "c": 8.296, "beta": 105.34}, "sites": [["Rb", "4g", 0, 0.1666, 0], ["Cr", "4h", 0, 0.3321, 0.5], ["Ge", "2c", 0, 0, 0.5], ["Se", "4i", 0.279, 0, 0.3278], ["Se", "8j", 0.2277, 0.1662, 0.6738]], "relaxed_in": "r²SCAN+rVV10", "starting_structure": "a calculated one from the Alexandria database"}, "ground_state": {"method": "r²SCAN+rVV10", "program": "dft", "energy_above_hull_meV_per_atom": 58, "magnetic_order": "antiferromagnetic"}, "notes_on_the_results": {"notes": ["Every transition is moved up by 0.42 eV, which makes the least direct gap 1.55 eV, as in HSE06. The band gap in HSE06 is 1.33 eV, and without phonons nothing is absorbed between the two.", "The transition across r²SCAN+rVV10's least direct gap is forbidden or nearly so: its Kane energy 2|p|²/m is under 0.01 eV. The first transition at that point whose mean Kane energy is 1 eV or more lies 0.22 eV higher.", "Some polarisation reaches 1 per μm at 1.57 eV, and at 2.00 eV all of them do, a spread of 0.43 eV. The first polarisation lies at 28° from b and the last perpendicular to the ab plane, 86° apart.", "Up to 9 eV, the mean ε₂, smoothed by 0.1 eV, has peaks of 3.7 at 1.9 eV, 8.2 at 3.0 eV, 6.9 at 4.6 eV and 9.2 at 5.9 eV.", "Light of 589 nm lies above the direct gap, so the index there is the real part of a complex one, which we haven't tested and which can change fast with the wavelength. The mean index rises by 0.3791 from 656 to 486 nm, for an Abbe number of 4.8, which doesn't count, since the crystal absorbs at or near those wavelengths.", "Sunlight (AM1.5G) offers 35.3 mA/cm² above the band gap of 1.33 eV, of which a film 500 nm thick on a mirror, with no reflection at its front, absorbs 25.2 by direct transitions. With only the radiative loss of a perfect absorber with that gap, a film's efficiency would be 23.7%.", "The remaining notes are on the crystal's structure and ground state.", "In its magnetic order, a distortion strains the crystal by up to 0.3% and shifts atoms by up to 0.01 Å, which is averaged out in the structure that is given."]}, "run_times": {"this_property": ["HSE06 single point with band energies (22 atoms, 18 k-points, bands at 8 k-points, spin-polarised): 2.5 min on 32 vCPUs (Intel Xeon).", "PBEsol+U single point (22 atoms, 6 k-points, spin-polarised): 27 s on 4 vCPUs (Intel Xeon).", "HSE06 single point (22 atoms, 18 k-points, spin-polarised): 80 s on 32 vCPUs (Intel Xeon).", "r²SCAN+rVV10 single point with independent-particle optics (22 atoms, 72 k-points, 280 bands, k·p interpolation between the k-points, spin-polarised): 5.2 min on 16 vCPUs (Intel Xeon).", "r²SCAN+rVV10 single point with independent-particle optics (22 atoms, 72 k-points, 1 k-point for the optics, 54 empty bands, spin-polarised): 2.1 min on 16 vCPUs (Intel Xeon).", "Together these used 4.0 vCPU-hours."]}}